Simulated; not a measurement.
{"formula": "Cu2MgV2O8", "space_group": "P2_1/c", "property": "band gap and magnetic moments under pressure", "method": {"name": "r²SCAN, from cells of slightly less and more volume with the shape and atoms relaxed, at 0 K", "program": "dft", "known_error": "In our tests of r²SCAN on nine mostly stiff crystals without moments, the gap's dE/d ln V was on average 1.0 eV from the measured one and its dE/dP 7 meV per GPa, though a soft crystal's error per GPa can be many times that, and those tests say nothing of a magnet's slopes."}, "notes": ["The remaining notes are on the crystal's structure and ground state.", "r²SCAN can choose the wrong magnetic order, or give one to a crystal that really has none."], "caution": "Some of these results are doubtful; see the notes after them.", "values": {"gap_slope_with_pressure_meV_per_GPa": 2.7, "gap_slope_with_log_volume_eV": -0.27, "least_direct_gap_slope_with_log_volume_eV": -0.3, "log_moment_slope_with_log_volume": 0.11, "hydrostatic_bulk_modulus_GPa": 99.0}, "structure": {"cell": {"a": 6.433, "b": 8.231, "c": 11.61, "beta": 90.19}, "sites": [["Cu", "4e", 0.1234, 0.0573, 0.3733], ["Cu", "4e", 0.2636, 0.686, 0.3729], ["Mg", "4e", 0.3874, 0.1622, 0.9506], ["V", "4e", 0.1085, 0.5862, 0.633], ["V", "4e", 0.396, 0.0392, 0.6543], ["O", "4e", 0.0081, 0.0991, 0.1404], ["O", "4e", 0.0787, 0.2171, 0.915], ["O", "4e", 0.1623, 0.5121, 0.0972], ["O", "4e", 0.1862, 0.6316, 0.774], ["O", "4e", 0.3095, 0.5757, 0.5295], ["O", "4e", 0.3767, 0.0382, 0.7986], ["O", "4e", 0.4166, 0.1051, 0.3844], ["O", "4e", 0.4629, 0.2324, 0.6057]], "relaxed_in": "r²SCAN", "starting_structure": "a measured one from the Crystallography Open Database"}, "ground_state": {"method": "r²SCAN", "program": "dft", "energy_above_hull_meV_per_atom": 2, "band_gap_eV": 1.24, "magnetic_order": "antiferromagnetic"}, "notes_on_the_results": {"notes": ["With 2% less and more volume (steps of 0.02 in ln V), and the shape and atoms relaxed, in the same magnetic order, the pressure changes by +2.09 and −1.86 GPa, which is a bulk modulus of 99.0 GPa. Each 1% of volume changes a by 0.19%, b by 0.31% and c by 0.49%, and the angles too.", "The r²SCAN gap changes by +6 meV when squeezed and by −5 meV when stretched, so dE/d ln V is −0.27 eV and dE/dP is 2.7 meV per GPa.", "The least direct gap changes by +7 meV when squeezed and by −5 meV when stretched, so its dE/d ln V is −0.30 eV and its dE/dP is 3.0 meV per GPa.", "The integral of the spin density's size, which is 0.15 μB per atom, changes by −0.23% when squeezed and by +0.22% when stretched, so d ln m/d ln V is 0.11.", "A slope of under 1 eV in the volume is within the method's error, so even its sign is unsure.", "The remaining notes are on the crystal's structure and ground state.", "Learned potentials relaxed some other structures of this formula and put them higher, and DFT didn't calculate them, so one may still be lower.", "Without a U, the gap in r²SCAN of a compound with moments on an open d shell can be several times too narrow."]}, "run_times": {"this_property": ["r²SCAN relaxation in a fixed cell, 9 runs (104 atoms, 36 k-points, spin-polarised): from 2.3 min (3 steps) to 4.7 min (7 steps) on 16 vCPUs (AMD EPYC), summing to 32 min.", "r²SCAN single point with band energies, 3 runs (104 atoms, 36 k-points, bands at 34 k-points, spin-polarised): 2.6 to 3.5 min each on 16 vCPUs (AMD EPYC), summing to 9.2 min.", "Together these used 11 vCPU-hours."]}}